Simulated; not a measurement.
{"fragment": "TiO(CH3CH(CH3)O)3", "formula": "TiC9H21O4", "face": "TiN(100)", "about": "Part of a network of reactions for the thermal atomic layer deposition of TiN on itself. The slab was cut from the crystal at rev-vdW-DF2's lattice (a = 4.230 Å), and is 6.4 Å thick, with its lowest 50% of atoms held and N and Ti outermost. In rev-vdW-DF2 it had the lowest surface energy of 6 endings with the film's own formula, of 6 low-index faces that aren't polar, each in its smallest cell. In rev-vdW-DF2's tests of this slab with Cl, CO and an adatom, a finer k-mesh than the energies' moved an energy of adsorption by up to 0.03 eV (1.4%), a wider cell (where the site was the same) by 0.010 eV (0.5%), and more held layers by 0.12 eV (6.2%), where the percentages are of those energies' mean size. Its low work function can bring the program's warning of density in the vacuum, but 7.5 Å more vacuum moved the energies of NH₃, NH₂ and Br by under 0.001 eV (0.1% of their binding). Vibrations are taken on a rigid slab, so by the reduced mass the stretch of a bond to one of its N, other than H's, can be a quarter or more too low.", "method": "Plane-wave PAW DFT. rev-vdW-DF2 made the structures and vibrations, from starts that learned potentials proposed, and r²SCAN+rVV10, optB88-vdW and RPBE are single points on those structures. optB88-vdW is close kin to rev-vdW-DF2, so their agreement shows little, and RPBE has no dispersion, so it binds large fragments too weakly. A star marks what is adsorbed. Each fragment is alone in its cell on a clean face, where a film that grows is crowded and rough. Energies are electronic, with no zero-point energy unless they say so. The slab is Ti60N60, with its lowest 60 atoms held, in a cell of 1.34 nm² by 25 Å, with a dipole correction. Its k-mesh is 2×2 shifted for structures and 2×2 shifted for energies, which are extrapolated from a Gaussian smearing of 0.2 eV. Each energy had a search for lower electronic states. rev-vdW-DF2's also tested for a magnet, and the other methods have spin only where it found one. Free molecules and solids were relaxed in rev-vdW-DF2 too, in cells and meshes of their own, and each method has one cutoff for them and the slab. Atoms count as bonded within 1.22 times the sum of their covalent radii plus 0.1 Å, and hollows of different stacking aren't told apart. Wavenumbers are with the slab held still, so by the reduced mass the stretch of a bond to one of its atoms is too low, by up to about half where that atom is much the lighter.", "search": "The learned potential PET-MAD relaxed 112 starts, which were made by docking it at random sites. It then tried 96 changes to the lowest. Another learned potential relaxed 144 more starts. DFT relaxed 4 of the proposed structures.", "known_errors": ["Against 9 binding energies of H, O and small molecules on Ru, Rh and Ir, derived from measurements, the mean absolute error was 0.33 eV (29% of the mean size) in rev-vdW-DF2, 0.49 (43%) in r²SCAN+rVV10, 0.33 (29%) in optB88-vdW and 0.29 (25%) in RPBE. In rev-vdW-DF2, all of them were too strong. RPBE's error is mostly that of NH₃ and two alkanes, which it binds too weakly or not at all. In rev-vdW-DF2, 7 differences between them of over 0.2 eV (0.61 on average) were 25% off, and 100% had the right sign. So rev-vdW-DF2 missed our pass mark (0.2 eV and 25%, with differences under 50% off and 85% right in sign). Trends between faces are barely tested. No measured case had a halogen, a precursor or a large ligand, or was on Mo or a compound.", "In all 26 whole reactions that were checked against tabulated enthalpies (of metal halides, carbonyls and RuO₄), all four methods put the way from the gaseous precursor to the film too far uphill, by a mean 1.6 to 1.9 eV a molecule (47% to 57% of the mean size). Their spread doesn't show this error, and how it's shared among the steps is unknown.", "A random 75 early fragments were searched again, about three times as hard and from another seed. In rev-vdW-DF2 that found a state over 0.1 eV lower (3% of a mean formation energy) in 6 of them, by at most 0.8 eV. The larger ones among them had had about 50 to 65 starts on PET-MAD, where later ones have 112."], "formation_energy_eV": {"reaction": "Ti(solid) + 9 CH4(g) + 4 H2O(g) → TiO(CH3CH(CH3)O)3* + 11.5 H2(g)", "rev-vdW-DF2": -1.75, "r²SCAN+rVV10": -1.85, "optB88-vdW": -2.57, "RPBE": 2.97, "range": "5.54 eV, 242% of their mean size (0.82 eV without RPBE)", "signs": "differ, but only by RPBE's"}, "in_rev-vdW-DF2": {"bonded": "Ti to 1 N and 4 Ti; O to 1 Ti (×4)", "bonds_to_the_slab_Å": {"Ti1–N(s)": [1.9], "Ti1–Ti(s)": [2.8, 2.91, 2.91, 2.98], "O12–Ti(s)": [2.06], "O23–Ti(s)": [2.08], "O34–Ti(s)": [2.08], "O35–Ti(s)": [1.89]}, "own_bonds_Å": {"C2–C6": 1.53, "C6–C8": 1.53, "Ti1–O12": 2.06, "C6–O12": 1.42, "C13–C17": 1.53, "C17–C19": 1.53, "Ti1–O23": 2.02, "C17–O23": 1.43, "C24–C28": 1.53, "C28–C30": 1.53, "Ti1–O34": 2.03, "C28–O34": 1.43, "Ti1–O35": 1.84}, "bader_charge_e": -1.14, "bader_charges_e": {"Ti1": 1.97, "C2": 0.01, "C6": 0.55, "C8": 0.02, "O12": -1.18, "C13": 0.02, "C17": 0.54, "C19": 0.0, "O23": -1.16, "C24": 0.0, "C28": 0.54, "C30": 0.02, "O34": -1.16, "O35": -1.09}, "work_function_eV": {"clean": 3.18, "with_it": 2.98}, "d_band_centre_of_the_bonded_atoms_when_clean_eV": 0.79, "largest_move_of_a_slab_atom_Å": 0.3, "wavenumbers_cm-1": "28 43 48 55 64 82 87 95 96 142 155 162 194 194 199 221 231 233 238 247 261 269 270 285 288 321 322 370 393 403 404 435 449 502 507 511 518 526 612 817 820 824 889 890 892 898 907 908 937 942 953 1096 1098 1101 1111 1112 1113 1144 1146 1148 1284 1284 1299 1301 1303 1320 1327 1328 1332 1338 1347 1351 1415 1418 1421 1429 1433 1434 1436 1438 1438 1455 1458 1465 2789 2790 2823 2900 2917 2917 2920 2927 2931 2976 2984 2989 2990 3000 3000 3001 3002 3016 3019 3027 3030", "poses_and_their_eV_above_it_on_the_structures_mesh": [["Ti to 1 N and 4 Ti; O to 1 Ti (×4)", 0.0], ["Ti to 1 N and 4 Ti; O to 1 Ti (×4)", 0.02]], "structure_Å": "Ti1 0.00 0.00 1.92; C2 2.48 -3.13 3.13; H3 2.85 -3.55 4.08; H4 3.18 -3.46 2.34; H5 1.48 -3.53 2.92; C6 2.44 -1.60 3.19; H7 1.87 -1.32 4.10; C8 3.84 -0.99 3.30; H9 4.33 -1.29 4.24; H10 4.47 -1.34 2.46; H11 3.78 0.11 3.26; O12 1.75 -1.07 2.07; C13 2.48 3.19 3.37; H14 2.46 4.06 4.04; H15 3.01 2.37 3.87; H16 3.04 3.47 2.46; C17 1.06 2.75 3.01; H18 0.53 3.61 2.53; C19 0.27 2.34 4.25; H20 -0.76 2.07 3.98; H21 0.76 1.47 4.73; H22 0.25 3.15 4.99; O23 1.11 1.68 2.07; C24 -1.96 -1.32 4.24; H25 -2.20 -0.28 3.97; H26 -2.71 -1.67 4.97; H27 -0.97 -1.36 4.74; C28 -1.95 -2.21 3.01; H29 -2.95 -2.13 2.51; C30 -1.70 -3.67 3.37; H31 -2.50 -4.05 4.02; H32 -1.67 -4.30 2.47; H33 -0.74 -3.77 3.90; O34 -0.96 -1.78 2.08; O35 -1.58 0.94 1.98; Ti(s) -1.85 1.11 0.12; Ti(s) 1.22 1.82 0.00; Ti(s) -1.04 -1.93 0.00; Ti(s) 1.97 -1.18 0.02; N(s) 0.07 -0.05 0.02"}, "run_times": ["a search for a fragment's poses with the learned potential PET-MAD (155 atoms): 1,469 s on 16 vCPUs (Intel Xeon).", "relaxations with a learned potential, and not DFT (155 atoms): 42 s on one shared H100.", "rev-vdW-DF2 relaxation of a slab, 5 runs (120 to 155 atoms): 53 to 433 s each on 16 vCPUs (AMD EPYC).", "rev-vdW-DF2 single point on a slab, with a search for lower electronic states, 3 runs (120 to 155 atoms): 85 to 949 s each on 16 vCPUs (AMD EPYC, Intel Xeon).", "r²SCAN+rVV10 single point on a slab, with a search for lower electronic states, 2 runs (120 to 155 atoms): 188 to 297 s each on 16 vCPUs (AMD EPYC, Intel Xeon).", "optB88-vdW single point on a slab, with a search for lower electronic states, 2 runs (120 to 155 atoms): 63 to 88 s each on 16 vCPUs (AMD EPYC, Intel Xeon).", "RPBE single point on a slab, with a search for lower electronic states, 2 runs (120 to 155 atoms): 45 s each on 16 vCPUs (AMD EPYC, Intel Xeon).", "rev-vdW-DF2 force constants of an adsorbate by finite differences in the DFT code, 6 runs (155 atoms): 789 to 3,794 s each on 16 vCPUs (AMD EPYC, Intel Xeon)."]}